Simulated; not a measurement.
{"material": "amorphous In₆₈Sn₂₁Zn₁₁ oxide", "family": "amorphous oxide semiconductors", "design": {"base": "In", "second": "Zn", "second_percent": 11, "third": "Sn", "third_percent": 21, "fourth": null, "fourth_percent": 0}, "nominal_atomic_percent": {"In": 26.67, "O": 60.78, "Sn": 8.24, "Zn": 4.31}, "method": "One cell of this glass, which learned potentials quenched from the melt and DFT then relaxed. One cell's values scatter about the glass's. Springs kept the hot anions from pairing. So fast a quench leaves more disorder than a real glass has, and the composition may really crystallise or unmix. VASP then calculated the cells in r²SCAN+rVV10 at one k-point, without spin. A cell counts as relaxed if no force is over 0.15 eV/Å. A learned potential proposes how the ions follow a strain or a field, and directions in which it slides are pinned. That can leave one cell's modulus a fifth too high. The moduli are Voigt's averages, an upper bound. Neighbours are counted within 1.32 times the cation's usual distance to its three nearest anions, and their means are over the cations. The mean bond length averages each kind of bond's median. The formation energy is from the elements' crystals and molecules, whose runs had their own cutoff and k-meshes, with no correction. The electrons' responses are plain r²SCAN's. ε∞ is from our DFT code, by perturbation theory on a 3×3×3 mesh, with the cells as VASP had relaxed them. The ions' part of κ is VASP's, with Born charges from a finite field at one k-point. The spectrum is VASP's, of independent electrons on a 3×3×3 mesh, with the empty bands raised by HSE06's shift. Tauc's line is fitted where α is 30,000 to 200,000 per cm, and no gap is given where it ends well below the cells' lowest transitions. The index is at 633 nm, from our DFT code's ε∞, with that spectrum's dispersion.", "check_against_measurements": {"summary": "Against measurements on dense films and bulk glasses of oxides and oxynitrides, this method's mean error, and its root-mean-square error in a change, were: density 1% low and 5% (45 cases); Young's modulus 18% low and 21% (29 cases); index 1% high and 3% (34 cases); dielectric constant κ 3% low and 37% (76 cases); Tauc gap 13% low and 23% (31 cases, and 1 with no value). Over amorphous materials of all sorts, they were 1% high and 2% for 50 bond lengths, and 1% high and 13% for 53 coordination numbers. No formation energy or thermal conductivity was compared. Those cases had ε∞ from VASP's finite field at one k-point, so the index and κ with our DFT code's ε∞ haven't been compared with measurements.", "properties": {"density": {"bar": "met", "least_change_taken_as_resolved": "12%"}, "Young's modulus": {"bar": "missed, with an error in a change of 21% (23% among films), against a bar of 11% and 64% for predicting no change", "least_change_taken_as_resolved": "26%"}, "refractive index": {"bar": "missed, with an error in a change of 4.1% among films, against a bar of 3.5% and 19% for predicting no change", "least_change_taken_as_resolved": "7%"}, "dielectric constant κ": {"bar": "missed, with an error in a change of 37% (45% among films), against a bar of 15% and 90% for predicting no change", "least_change_taken_as_resolved": "57%"}, "mean bond length": {"bar": "missed, with an error in a change of 2.7% among films, against a bar of 2% and 22% for predicting no change", "least_change_taken_as_resolved": "4%"}, "mean coordination number": {"bar": "missed, with an error in a change of 13% (15% among films), against a bar of 10% and 69% for predicting no change", "least_change_taken_as_resolved": "17%"}}}, "atoms_in_the_cell": {"In": 26, "O": 59, "Sn": 8, "Zn": 4}, "density_g_per_cm3": 6.635, "youngs_modulus_gpa": 92.873, "mean_coordination": 5.342, "mean_bond_length_angstrom": 2.113, "formation_energy_ev_per_atom": -1.717, "static_dielectric_constant": 15.307, "refractive_index": 2.21, "bulk_modulus_gpa": 98.546, "shear_modulus_gpa": 34.579, "electronic_dielectric_constant": 4.511, "hse06_gap_between_levels_at_gamma_ev": 2.034, "failures": [], "structure_from_the_learned_potential": {"cubic_cell_side_angstrom": 10.859, "positions_angstrom": {"In": [[9.196, 7.652, 3.937], [6.965, 1.755, 7.508], [3.827, 9.342, 4.787], [9.144, 1.765, 2.321], [4.679, 8.892, 1.124], [9.767, 4.841, 5.776], [2.597, 8.412, 8.362], [5.94, 7.77, 9.406], [3.772, 3.354, 2.93], [6.199, 5.586, 6.502], [1.246, 2.675, 7.176], [0.92, 9.834, 5.919], [7.314, 4.557, 9.368], [6.604, 0.008, 3.227], [8.482, 9.047, 1.181], [1.346, 5.807, 3.126], [6.894, 9.16, 5.987], [3.281, 5.733, 9.9], [6.244, 1.552, 0.414], [9.299, 2.312, 9.726], [0.295, 7.902, 0.166], [0.414, 10.604, 9.066], [6.901, 3.652, 3.771], [9.382, 1.218, 5.495], [1.29, 2.03, 4.061], [9.158, 7.947, 7.871]], "O": [[4.548, 8.277, 3.1], [10.833, 8.907, 4.319], [8.016, 0.189, 6.531], [3.493, 6.586, 8.024], [8.491, 7.896, 5.864], [7.775, 0.429, 1.463], [8.638, 3.827, 2.562], [2.639, 6.867, 4.671], [5.872, 3.604, 7.359], [0.981, 4.894, 6.95], [9.44, 4.92, 10.122], [2.7, 9.74, 1.442], [7.794, 1.655, 4.007], [6.817, 6.261, 8.342], [4.333, 1.384, 10.254], [4.362, 9.205, 9.395], [7.818, 9.092, 3.201], [1.393, 7.529, 1.958], [5.0, 0.192, 1.679], [10.509, 0.875, 3.682], [1.991, 3.96, 3.86], [0.353, 0.698, 7.086], [5.1, 2.615, 4.387], [9.409, 0.298, 9.494], [2.803, 3.953, 10.833], [9.334, 8.305, 9.991], [3.122, 3.406, 7.827], [10.566, 2.906, 5.571], [4.98, 1.092, 7.133], [1.612, 1.205, 10.297], [0.414, 3.25, 9.161], [9.487, 5.92, 7.581], [2.307, 2.036, 1.988], [2.124, 10.443, 4.09], [5.567, 3.227, 1.785], [1.229, 6.412, 9.774], [6.644, 8.963, 0.164], [1.604, 9.211, 9.956], [7.318, 5.75, 0.464], [5.601, 10.352, 4.924], [10.366, 5.941, 4.169], [9.42, 7.13, 1.781], [7.195, 8.907, 8.083], [6.21, 5.634, 3.129], [5.179, 4.557, 10.082], [4.642, 6.952, 0.187], [5.506, 7.435, 5.595], [10.29, 2.168, 0.717], [0.348, 4.737, 1.413], [10.542, 9.694, 1.331], [7.72, 4.672, 5.397], [6.635, 0.713, 9.328], [4.344, 4.939, 5.544], [0.244, 8.803, 7.621], [8.493, 3.128, 8.001], [7.612, 2.991, 10.73], [2.563, 1.929, 5.668], [3.756, 5.406, 2.338], [2.856, 9.434, 6.6]], "Sn": [[4.307, 2.808, 6.26], [0.034, 5.207, 8.75], [1.08, 9.384, 2.713], [5.542, 5.232, 1.175], [1.11, 3.09, 0.381], [9.159, 5.208, 1.241], [4.543, 6.457, 4.008], [3.051, 0.639, 0.71]], "Zn": [[4.824, 0.06, 8.713], [7.847, 10.11, 9.452], [4.029, 3.081, 9.447], [2.675, 5.756, 6.366]]}}, "structure_relaxed_by_dft": {"cubic_cell_side_angstrom": 10.876, "positions_angstrom": {"In": [[9.208, 7.66, 3.949], [6.982, 1.756, 7.523], [3.836, 9.344, 4.796], [9.157, 1.764, 2.325], [4.688, 8.907, 1.131], [9.782, 4.847, 5.787], [2.605, 8.423, 8.38], [5.952, 7.781, 9.424], [3.783, 3.359, 2.935], [6.207, 5.599, 6.513], [1.246, 2.681, 7.19], [0.923, 9.842, 5.929], [7.324, 4.564, 9.38], [6.612, 0.014, 3.235], [8.489, 9.061, 1.19], [1.346, 5.814, 3.132], [6.904, 9.18, 5.998], [3.287, 5.745, 9.917], [6.256, 1.552, 0.414], [9.315, 2.312, 9.744], [0.293, 7.917, 0.167], [0.414, 10.622, 9.077], [6.916, 3.662, 3.779], [9.397, 1.221, 5.503], [1.298, 2.023, 4.064], [9.168, 7.957, 7.88]], "O": [[4.558, 8.286, 3.104], [10.847, 8.915, 4.328], [8.026, 0.186, 6.533], [3.502, 6.593, 8.039], [8.498, 7.905, 5.876], [7.786, 0.429, 1.464], [8.648, 3.833, 2.562], [2.642, 6.885, 4.672], [5.894, 3.615, 7.368], [0.989, 4.902, 6.967], [9.451, 4.934, 10.138], [2.7, 9.749, 1.448], [7.806, 1.663, 4.016], [6.826, 6.272, 8.358], [4.345, 1.38, 10.27], [4.365, 9.217, 9.418], [7.834, 9.115, 3.219], [1.382, 7.542, 1.969], [5.007, 0.196, 1.688], [10.526, 0.873, 3.689], [1.987, 3.96, 3.841], [0.361, 0.697, 7.09], [5.113, 2.626, 4.397], [9.428, 0.3, 9.509], [2.802, 3.963, 10.837], [9.341, 8.335, 10.002], [3.131, 3.405, 7.84], [10.58, 2.91, 5.583], [4.994, 1.096, 7.145], [1.614, 1.204, 10.313], [0.413, 3.256, 9.18], [9.499, 5.928, 7.597], [2.315, 2.034, 1.982], [2.132, 10.456, 4.102], [5.584, 3.235, 1.788], [1.231, 6.43, 9.783], [6.654, 8.975, 0.171], [1.599, 9.222, 9.968], [7.328, 5.76, 0.469], [5.607, 10.363, 4.927], [10.383, 5.949, 4.177], [9.423, 7.143, 1.785], [7.192, 8.919, 8.093], [6.224, 5.653, 3.133], [5.187, 4.563, 10.099], [4.648, 6.964, 0.186], [5.515, 7.454, 5.606], [10.304, 2.174, 0.723], [0.35, 4.747, 1.413], [10.553, 9.715, 1.336], [7.733, 4.702, 5.396], [6.652, 0.715, 9.343], [4.348, 4.949, 5.546], [0.235, 8.819, 7.63], [8.514, 3.132, 8.007], [7.625, 2.994, 10.742], [2.568, 1.952, 5.675], [3.767, 5.414, 2.335], [2.861, 9.43, 6.609]], "Sn": [[4.318, 2.816, 6.272], [0.033, 5.214, 8.767], [1.075, 9.402, 2.72], [5.552, 5.242, 1.178], [1.115, 3.091, 0.391], [9.175, 5.219, 1.245], [4.551, 6.465, 4.014], [3.057, 0.631, 0.708]], "Zn": [[4.846, 0.05, 8.727], [7.869, 10.115, 9.469], [4.044, 3.078, 9.46], [2.677, 5.772, 6.373]]}}, "run_times": ["r²SCAN response to a field in our DFT code, 4 runs (97 to 99 atoms): 30 to 36 s each on one H100."]}